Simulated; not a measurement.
{"formula": "Cu2ZrSn", "space_group": "P6_3/mmc", "property": "vacancy", "of": {"defect": "Zr vacancy", "charge": 0}, "method": {"name": "r²SCAN supercell, relaxed in a fixed cell", "program": "dft", "known_error": "In 25 pure metals the vacancy's energy was 0.3 eV from the measured one on average and up to 1.1 eV off; no alloy or metallic compound was checked, and of magnetic compounds only two oxides, whose O vacancies were 0.3 and 0.9 eV too high."}, "notes": ["The values leave out spin–orbit coupling."], "structure": {"cell": {"a": 4.294, "c": 8.432}, "sites": [["Cu", "4f", "1/3", "2/3", 0.6029], ["Zr", "2c", "1/3", "2/3", 0.25], ["Sn", "2a", 0, 0, 0]], "relaxed_in": "r²SCAN", "starting_structure": "a calculated one from the Alexandria database"}, "values": {"formation_energy_with_its_atom_put_in_its_element_eV": null, "element_as": null, "change_of_net_moment_muB": null}, "ground_state": {"method": "r²SCAN", "program": "dft", "energy_above_hull_meV_per_atom": 15, "magnetic_order": "none"}, "notes_on_the_results": {"notes": ["Its energy isn't settled. It seems to shift the Fermi level of so small a supercell, which can make its energy far too high. In a supercell of 56 atoms that repeats every 9.5 Å, the calculation gave 2.16 eV for the vacancy, against ω-Zr (space group P6/mmm, lower in r²SCAN than its usual form). A lone vacancy's energy in this crystal may be very different, so nothing here counts as a value. A learned potential (PET-OMat) gave DFT its first guess."]}, "run_times": {"this_property": ["The learned potential PET-OMat, relaxations of a supercell with a vacancy (55 atoms, 1 defect position): 35 s on 16 vCPUs (AMD EPYC).", "r²SCAN relaxation in a fixed cell, 2 runs (3×3×3 k-mesh, 4 steps): 83 s (55 atoms) and 2.1 min (56 atoms) on 16 vCPUs (Intel Xeon).", "r²SCAN single point, 5 runs: from 30 s (8 atoms, 1,050 k-points) to 8.9 min (55 atoms, 150 k-points) on 16 vCPUs, summing to 17 min.", "r²SCAN single point (8 atoms, 189 k-points): 30 s on 4 vCPUs (AMD EPYC).", "Together these used 5.8 vCPU-hours.", "Its runs, timed or not, include those on the perfect crystal, but not any shared ones behind its element's energy."]}}